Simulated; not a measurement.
{"formula": "BaGa12O19", "space_group": "P6_3mc", "property": "effective masses", "method": {"name": "r²SCAN without spin–orbit coupling or phonons, as the bare bands' conductivity masses, averaged over each edge's carriers at 300 K", "program": "The DFT code and BoltzTraP2 26.3.1", "known_error": "We have no test on bands as narrow as its holes', whose masses depend strongly on the functional, and whose real carriers often hop as small polarons, while in our tests the electrons' masses of 12 semiconductors were 8% off HSE06's."}, "notes": ["A carrier's mass is the harmonic mean over directions.", "The distance to the next band is the least at one k-point, among the states within 0.1 eV of the edge.", "Values are capped at 50 mₑ. A heavier mass is only rough, and the interpolation's noise can make it far too light.", "The remaining notes are on the crystal's structure and ground state.", "The gap in r²SCAN is typically 20 to 30% too narrow, by our tests."], "values": {"electron_mass_mₑ": 0.28, "electron_masses_by_direction_mₑ": {"in the ab plane": 0.28, "along c": 0.29}, "electron_density_of_states_mass_mₑ": 0.28, "effective_density_of_conduction_states_at_300_K_per_cm3": 3.7e+18, "conduction_bottom_at": "Γ", "distance_to_the_next_conduction_band_eV": 0.31, "hole_mass_mₑ": 4.3, "hole_masses_by_direction_mₑ": {"in the ab plane": 2.9, "along c": "over 50"}, "hole_density_of_states_mass_mₑ": 11, "effective_density_of_valence_states_at_300_K_per_cm3": 9.1e+20, "valence_top_at": "Γ", "distance_to_the_next_valence_band_eV": 0.0}, "structure": {"cell": {"a": 5.808, "c": 23.004}, "sites": [["Ba", "2b", "1/3", "2/3", -0.0004], ["Ga", "2a", 0, 0, 0.0109], ["Ga", "2a", 0, 0, 0.2511], ["Ga", "2b", "1/3", "2/3", 0.2782], ["Ga", "2b", "1/3", "2/3", 0.4402], ["Ga", "2b", "1/3", "2/3", 0.5616], ["Ga", "2b", "1/3", "2/3", 0.7237], ["Ga", "6c", 0.1675, 0.8325, 0.8594], ["Ga", "6c", 0.169, 0.831, 0.143], ["O", "2a", 0, 0, 0.1011], ["O", "2a", 0, 0, 0.3977], ["O", "2b", "1/3", "2/3", 0.196], ["O", "2b", "1/3", "2/3", 0.8056], ["O", "6c", 0.1549, 0.8451, 0.6984], ["O", "6c", 0.1557, 0.8443, 0.3021], ["O", "6c", 0.182, 0.818, 0.502], ["O", "6c", 0.4972, 0.5028, 0.1029], ["O", "6c", 0.4977, 0.5023, 0.8991]], "relaxed_in": "r²SCAN", "starting_structure": "a calculated one from the Materials Project"}, "ground_state": {"method": "r²SCAN", "program": "dft", "energy_above_hull_meV_per_atom": 0, "magnetic_order": "none"}, "notes_on_the_results": {"notes": ["Holes, whose edge lies at Γ: 2.87 mₑ in the ab plane and 270 along c, with a harmonic mean of 4.28. Their density-of-states mass, with all bands and valleys, is 10.9 mₑ. At the edge's own wavevector, the next band lies 0.01 eV lower. Among the states within 0.1 eV of the edge, that vertical distance falls to zero."]}, "run_times": {"this_property": ["r²SCAN single point with band energies, 6 runs (64 atoms, 16 k-points): from 27 s (bands at 16 k-points) to 6.2 min (bands at 320 k-points) on 16 vCPUs (AMD EPYC), summing to 15 min.", "r²SCAN single point with band energies (64 atoms, 16 k-points, bands at 1 k-point): 34 s on 4 vCPUs (AMD EPYC).", "BoltzTraP2, band interpolation and Boltzmann transport (64 atoms, 18 bands, 112 irreducible k-points): 10 s on 4 vCPUs (AMD EPYC).", "Together these used 4.0 vCPU-hours."]}}